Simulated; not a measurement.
{"formula": "CaMn3O6", "space_group": "P2_1/c", "property": "orbital make-up of the electronic states", "method": {"name": "r²SCAN+U (U = 1.7 eV on Mn), with Löwdin's projections of the states", "program": "our DFT code", "known_error": "In our tests on eleven compounds of Cr to Ni, VASP's U, which acts on other orbitals than our DFT code's, gave the d states 1 to 9 points more of the valence edge, in one made the lowest empty state another band's, and moved the d states' centre up by up to 0.4 eV and the anion's p down by up to 0.6 in the five where those were compared, while another choice of orbitals often changes a share by 10 to 60% of itself."}, "notes": ["Our DFT code projects the states on free atoms' orbitals, made orthogonal by Löwdin's method, and our own script averages over energy, so counts and shares are approximate.", "A shell's centre is the mean energy of the middle 80% of its filled states, over all its element's atoms, and its marks are the means around their 10% and 90% points. Its count includes its share of the bonds, so a formally empty shell has one too.", "What a shell has below the lowest energy that is counted, as in the 2s bands of N, O and F, is left out, so its count can be short.", "Energies are from the valence-band top, and states are counted down to −12 eV. A shell may have gaps between its marks, so its centre is a mean and needn't be a level. Weight in a distant band can pull a mark far out, and the centre too.", "The U lowers the filled states of the shell that it acts on and raises the empty ones, so these figures depend on its size.", "The shares of the highest filled and the lowest empty state are means over any states that are degenerate with them. Those within 0.3 eV can differ, since a flatter band nearby can outweigh that state.", "The rest of the states lies in shells that aren't named, such as most elements' outer s, or in no orbital, as between the atoms. Most metals' empty p shells aren't projected on, so their neighbours' counts and shares take in part of that weight.", "The empty d shell of Ca is projected on for the shares, and not for the counts.", "The d shell of Ca is wide enough to take in part of the neighbours' states, so its weight in the filled states can be too high.", "The remaining notes are on the crystal's structure and ground state.", "In our tests on oxides, the gap in r²SCAN with a U missed measured ones by 0.5 eV on average, and was about as often too wide as too narrow.", "r²SCAN+U can choose the wrong magnetic order, or give one to a crystal that really has none."], "caution": "The crystal's structure or ground state is in some doubt; see the notes after the results.", "structure": {"cell": {"a": 8.514, "b": 11.345, "c": 10.715, "beta": 122.59}, "sites": [["Ca", "4e", 0.0531, 0.1665, 0.2457], ["Ca", "4e", 0.4433, 0.1654, 0.2439], ["Mn", "4e", 0.0306, 0.0941, 0.9197], ["Mn", "4e", 0.0416, 0.6164, 0.9413], ["Mn", "4e", 0.294, 0.1057, 0.568], ["Mn", "4e", 0.3082, 0.5954, 0.5846], ["Mn", "4e", 0.3685, 0.6175, 0.9263], ["Mn", "4e", 0.3602, 0.0966, 0.9089], ["O", "4e", 0.0381, 0.0807, 0.4274], ["O", "4e", 0.1024, 0.645, 0.7873], ["O", "4e", 0.0994, 0.692, 0.5266], ["O", "4e", 0.1609, 0.0251, 0.1171], ["O", "4e", 0.1733, 0.5216, 0.3907], ["O", "4e", 0.2101, 0.1686, 0.6912], ["O", "4e", 0.2276, 0.196, 0.9682], ["O", "4e", 0.2992, 0.5827, 0.0645], ["O", "4e", 0.3701, 0.0913, 0.4249], ["O", "4e", 0.4316, 0.7012, 0.538], ["O", "4e", 0.4461, 0.649, 0.7903], ["O", "4e", 0.4991, 0.5101, 0.3695]], "relaxed_in": "r²SCAN+U (U = 1.7 eV on Mn)", "starting_structure": "a measured one from the Crystallography Open Database"}, "values": {"filled_shells": {"Mn 3d": {"electrons_per_atom": 4.9, "centre_eV": -4.2, "lower_mark_eV": -6.4, "upper_mark_eV": -1.5}, "O 2p": {"electrons_per_atom": 5.1, "centre_eV": -3.79, "lower_mark_eV": -6.1, "upper_mark_eV": -1.7}}, "shares_within_0.3_eV_of_the_valence_band_top_percent": {"O 2p": 49, "Mn 3d": 46, "Ca 3d": 1, "the rest": 4}, "shares_within_0.3_eV_of_the_conduction_band_bottom_percent": {"Mn 3d": 56, "O 2p": 35, "Ca 3d": 1, "the rest": 7}, "shares_of_the_highest_filled_state_percent": {"O 2p": 51, "Mn 3d": 45, "the rest": 3}, "shares_of_the_lowest_empty_state_percent": {"Mn 3d": 58, "O 2p": 33, "Ca 3d": 1, "the rest": 8}}, "ground_state": {"method": "r²SCAN+U", "program": "our DFT code", "energy_above_hull_meV_per_atom": 5, "magnetic_order": "antiferromagnetic"}, "notes_on_the_results": {"notes": ["The remaining notes are on the crystal's structure and ground state.", "The electrons with a U may settle in several states, and this is the lowest that a search found in this cell."]}, "run_times": {"this_property": ["Our DFT code, r²SCAN+U single point with density of states, 2 runs (160 atoms, 3×3×3 k-mesh, 120-point k-mesh for the density of states, spin-polarised): 29 to 30 min each on 32 vCPUs (AMD EPYC).", "Of these, the runs added for the analysis of the shells (methods run: r²SCAN+U) used 15 vCPU-hours.", "Of these, the runs added for the analysis of the band edges (methods run: r²SCAN+U) used 16 vCPU-hours.", "A calculation may also rest on runs that weren't added for it."]}}